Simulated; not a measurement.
{"subject": "Segregation of S in place of Mo to the coincidence interface of tetragonal MoSi2(110) with TiN(001)", "series": ["Guests in place of Mo at the coincidence interface of tetragonal MoSi2(110) with TiN(001), in which the guest changes", "S in place of Mo at the interfaces of MoSi2 (C11b), in which the other material or the faces that meet changes"], "method": "Plane-wave PAW r²SCAN, at a cutoff of 510 eV, with no spin–orbit coupling, zero-point energy or entropy. The periodic cell has 204 sites and one guest for every 1.06 nm² of the interface, 9.0 Å from its images. Its size is fixed, and its second interface, whose atoms are held, is 13.7 Å away across the MoSi2. The learned potential PET-MAD proposed forms at the interface from 41 starts. r²SCAN relaxed 4 of those forms, mostly the likeliest to be lowest. The perfect crystal, in a cell of 81 sites, was searched likewise. Throughout, the perfect crystal included, the guest replaces one Mo atom. It may prefer another sort of site, which isn't compared here. A guest beside a vacancy wasn't tried, and a large one may lie lower there. Nor was it tried on the sites of the TiN or inside that, where it may lie lower. Relaxations ran to 0.015 eV/Å, looser than the program's default, on 4 k-points with a Gaussian smearing of 0.25 eV. Each energy is a single point on 22 k-points, at a smearing of 0.15 eV, with a search for lower electronic states, extrapolated to no smearing. In those the program solves a few k-points and interpolates to the rest, which isn't its default, and the search's trials take a coarser mesh. The other cells' meshes are about as dense. The other methods are such single points on r²SCAN's lowest structures, scaled to their own volume of MoSi2: PBEsol (480 eV, lengths × 0.9978) and RPBE (480 eV, lengths × 1.0101). Neighbours are an element's atoms up to 1.25 times as far as its nearest. A segregation energy is a form's energy less that of the guest's lowest form in the perfect crystal, so a negative one means that the interface binds it. The perfect crystal's lowest form was also relaxed in r²SCAN in a cell of 432 sites. That changes its lowest energy by +0.00 eV in r²SCAN, +0.01 eV in PBEsol and +0.01 eV in RPBE, and the segregation energies count from there. Whether the guest would dissolve or precipitate isn't tested.", "known_errors": "In our tests on 6 cases at interfaces, twice the area moved the lowest segregation energy by 0.04 eV on average (8% of the mean size, and at most 0.11 eV), and the change in the work of separation by 0.07 eV on average (8% of the mean size, and at most 0.18 eV). Harder searches on other potentials found a form over 0.05 eV lower, in the bulk or at the interface, in none of 20 random cases, and on the faces in 4 of 20. None of those tests had a compound wire or SiO2. In MoSi2 and WSi2 a defect's energy can converge slowly with the cell's size. So a weak binding's sign may differ at a lower coverage. ", "lab_check": "Too few measurements could be compared to pass or fail our segregation energies at interfaces. Against the only one, a loosely measured enthalpy at Al's interface with Al₂O₃, r²SCAN bound the guest too weakly, by 57% of the measured size.", "clean_interface": {"method": "r²SCAN", "surface_cells_of_wire_and_partner": [6, 12], "angle_between_their_shortest_lattice_vectors_deg": 1.7, "wire_strain_percent": 0, "partner_principal_strains_percent": [2.7, -3.8], "wire_thickness_A": 13.7, "partner_thickness_A": 9.2, "wire_atoms_in_a_full_layer": 18, "wire_atoms_added_at_the_interface": 0, "wires_outer_layers": [{"atoms": 18, "spacing_from_the_partners_first_layer_A": 2.57}], "pairs_across_the_interface": {"Mo-N": {"shortest_A": 2.45, "within_2.7_A": {"pairs_per_nm2": 3.8, "mean_A": 2.54}}, "Mo-Ti": {"shortest_A": 2.78, "within_3.77_A": {"pairs_per_nm2": 16.9, "mean_A": 3.21}}, "Si-N": {"shortest_A": 2.71}, "Si-Ti": {"shortest_A": 2.65, "within_3.25_A": {"pairs_per_nm2": 18.8, "mean_A": 2.9}}}, "work_of_separation_J_m2": 1.18, "work_of_parting_one_layer_within_the_wire_J_m2": 3.23, "found_by": "learned potentials' searches over translations and the number of the wire's formula units, with the lowest forms relaxed in r²SCAN. The orientation and termination were chosen, and the interface was kept sharp."}, "in_the_perfect_crystal": [{"form": "in place of Mo", "r²SCAN": {"site_without_the_guest": {"neighbours": "10 Si at a mean 2.60 Å and 4 Mo at a mean 3.20 Å", "Voronoi_volume_A3": 13.3}, "guest_off_that_site_A": 0.84, "guest_to_neighbours_A": {"Si": [2.08, 2.38, 2.38, 2.38, 2.39]}, "guest_Voronoi_volume_A3": 13.6, "largest_move_of_the_host_A": 0.3, "guest_Bader_charge_e": -1.58}}], "at_the_interface": [{"form": "in place of Mo, 0.9 Å from the plane (the roomiest site)", "such_places_per_nm2": 1.88, "r²SCAN": {"site_without_the_guest": {"neighbours": "8 Si at a mean 2.62 Å, 1 N at a mean 2.62 Å, 3 Ti at a mean 3.19 Å and 2 Mo at a mean 3.22 Å", "Voronoi_volume_A3": 14.1}, "guest_off_that_site_A": 1.11, "guest_to_neighbours_A": {"Si": [2.21, 2.28], "Ti": [2.37], "N": [2.94, 3.06, 3.14, 3.19]}, "guest_Voronoi_volume_A3": 16.1, "largest_move_of_the_host_A": 0.91, "guest_Bader_charge_e": -1.38, "segregation_energy_eV": -4.12}}, {"form": "in place of Mo, 0.9 Å from the plane", "such_places_per_nm2": 1.88, "r²SCAN": {"site_without_the_guest": {"neighbours": "8 Si at a mean 2.57 Å, 1 Ti at a mean 2.78 Å, 2 Mo at a mean 3.12 Å and 4 N at a mean 3.56 Å", "Voronoi_volume_A3": 13.8}, "guest_off_that_site_A": 0.94, "guest_to_neighbours_A": {"Si": [2.18, 2.28, 2.69], "Ti": [2.39], "N": [2.96, 2.97, 3.25, 3.32]}, "guest_Voronoi_volume_A3": 15.4, "largest_move_of_the_host_A": 0.7, "guest_Bader_charge_e": -1.4, "segregation_energy_eV": -3.92}}, {"form": "in place of Mo, 0.9 Å from the plane", "such_places_per_nm2": 1.88, "r²SCAN": {"site_without_the_guest": {"neighbours": "1 N at a mean 2.45 Å, 8 Si at a mean 2.62 Å, 3 Ti at a mean 3.10 Å and 2 Mo at a mean 3.22 Å", "Voronoi_volume_A3": 13.6}, "guest_off_that_site_A": 0.86, "guest_to_neighbours_A": {"Si": [2.23, 2.33, 2.71, 2.75], "Ti": [2.38, 2.47], "N": [2.81, 2.83]}, "guest_Voronoi_volume_A3": 14.1, "largest_move_of_the_host_A": 0.34, "guest_Bader_charge_e": -1.33, "segregation_energy_eV": -3.03}}], "lowest_form": {"segregation_energy_eV": {"r²SCAN": -4.12, "PBEsol": -3.66, "RPBE": -3.61}, "agreement": "The methods agree on the sign. In r²SCAN, PBEsol and RPBE the interface binds the guest. They span 0.51 eV, or 12% of the largest."}, "cohesion": {"method": "The cell is parted between its two materials by 13 Å of vacuum, with a dipole correction, and relaxed. The change in the work of separation is the guest's energy on the faces less that in its lowest form at the interface (Rice and Wang's measure), so a positive one strengthens it and a negative one embrittles it. This is ideal brittle parting, with no plasticity, and it matters only as far as the guest gathers there. r²SCAN relaxed 4 forms on the faces, all but one from the potential. The two materials stay joined at the cell's second interface.", "lab_check": "This sort missed its lab check, of the sign of a guest's effect on adhesion. With the guest in the lowest form that counted on either face, r²SCAN (in some cases r²SCAN+rVV10) had the right sign in 12 of 13 cases where it lowers a measured adhesion, and in 6 of 11 where it raises one (3 of 11 before we found values on oxides' faces unsound, and stopped counting them). With the guest kept on the wire's face those were 9 of 13 and 9 of 11. Most of the measurements are loose, and a bare face can be far more reactive than a real one.", "with_the_guest_on_the_face_of_the_wire": {"form": "1.6 Å beyond the outermost plane of the face of MoSi2, with one Mo site left empty 3.1 Å away", "r²SCAN": {"site_without_the_guest": {"neighbours": "8 Si at a mean 2.58 Å and 2 Mo at a mean 3.15 Å"}, "guest_off_that_site_A": 3.11, "guest_to_neighbours_A": {"Si": [2.2, 2.21], "Mo": [2.61]}, "largest_move_of_the_host_A": 0.13, "guest_Bader_charge_e": -1.29, "change_in_work_function_eV": 0.26, "segregation_energy_eV": -6.6}, "change_in_work_of_separation_eV_per_guest": {"r²SCAN": -2.47, "PBEsol": -2.36, "RPBE": -2.48}, "at_this_coverage": {"r²SCAN": {"J_m2": -0.37, "percent_of_the_clean_work": -31.6}}, "agreement": "The methods agree on the sign. In r²SCAN, PBEsol and RPBE it lowers the work of separation of the interface. They span 0.12 eV, or 5% of the largest."}, "with_the_guest_on_the_face_of_the_other_material": {"form": "2.5 Å beyond the outermost plane of the face of TiN, with one Mo site left empty on the other face", "r²SCAN": {"site_without_the_guest": {"neighbours": "8 Si at a mean 2.58 Å and 2 Mo at a mean 3.15 Å"}, "guest_to_neighbours_A": {"Ti": [2.13]}, "largest_move_of_the_host_A": 0.6, "guest_Bader_charge_e": -0.91, "change_in_work_function_eV": 1.36, "segregation_energy_eV": -5.21}, "change_in_work_of_separation_eV_per_guest": {"r²SCAN": -1.08, "PBEsol": -0.46, "RPBE": -1.04}, "at_this_coverage": {"r²SCAN": {"J_m2": -0.16, "percent_of_the_clean_work": -13.8}}, "agreement": "The methods agree on the sign. In r²SCAN, PBEsol and RPBE it lowers the work of this parting, which isn't the easiest. They span 0.62 eV, or 57% of the largest."}}, "structure": {"about": "The lowest form at the interface, relaxed in r²SCAN, in Å, from the guest outwards. The interface is normal to z.", "cell": [[9.035, 0.0, 0.0], [-2.291, 11.755, 0.0], [0.0, 0.0, 22.87]], "atoms": "S 0.00 0.00 0.00; Si -1.75 -1.30 0.35; Si -1.66 1.53 0.28; Ti 0.02 0.30 2.35; Si -0.12 -0.59 -2.70; Si 1.10 -2.69 -0.30; N 1.29 -1.16 2.37; Si 0.98 2.81 -0.52; N -1.74 -1.23 2.20; N -1.59 1.66 2.14; N 1.47 1.70 2.26; Si 2.06 0.65 -2.57; Mo -0.12 2.03 -2.74; Ti 2.94 0.21 1.84; Si 3.21 -1.29 -0.36; Ti -0.26 -2.69 2.21; Si -2.34 0.66 -2.56; Si 3.19 1.46 -0.41; Mo -3.61 0.09 -0.52; Mo 2.12 -1.96 -2.61; Ti 0.11 3.24 2.25; Ti -3.25 0.22 2.24; Mo -1.32 -3.84 -0.29; Mo -2.38 -1.96 -2.66; Si -0.15 -3.19 -2.55; Mo -1.29 4.00 -0.28; Ti 2.62 -2.61 2.10; N -0.16 0.28 4.36; Si -3.61 -2.49 -0.53; Si -3.65 2.69 -0.44; Ti 1.29 -1.18 4.40; Si 2.13 3.30 -2.72; Si -2.37 3.27 -2.59; Ti 3.01 3.09 2.17; Ti -1.78 -1.21 4.33; N 1.08 -4.14 2.32; Ti -1.59 1.75 4.32; Ti 1.47 1.75 4.38; Ti -3.44 -2.83 2.23; Ti -3.03 3.28 2.25; N -1.90 -4.13 2.10; N 4.27 -1.25 2.35; Mo 1.01 -0.03 -4.93; N -0.34 -2.67 4.31; Si 4.37 -0.62 -2.67; Mo 3.23 4.00 -0.59; Mo 3.35 -3.96 -0.36; N 2.86 0.28 4.36; Si -1.25 1.30 -4.91; Si 0.96 -5.14 -0.37; N -1.40 4.59 2.12; Si -1.25 -1.33 -4.92; Si -0.16 4.59 -2.65; N 0.01 3.22 4.29; N -3.18 0.27 4.31; Si 1.04 5.26 -0.48; N 1.58 4.65 2.25; N -4.59 1.72 2.30; Si 1.02 -2.62 -4.89; Si 0.99 2.59 -4.92; Si 2.15 -4.55 -2.62; Si -2.34 -4.51 -2.66; Mo -4.68 1.99 -2.67; N 2.67 -2.67 4.35; Ti -0.45 -5.59 1.97; Mo -3.50 -0.01 -4.90; Si 3.27 1.29 -4.89; Si 3.25 -1.33 -4.91; Si 4.38 -3.26 -2.67; Ti 1.07 -4.14 4.33; N -3.36 -2.68 4.32; N -3.00 3.23 4.29; N 4.03 -4.15 2.10; N 3.03 3.23 4.30; Ti 4.26 -1.19 4.37; Ti -1.94 -4.16 4.30; Si -3.47 -5.24 -0.54; Si -3.56 5.29 -0.47; Mo -0.10 -5.84 -2.62; Ti 2.42 -5.61 1.95; Mo -1.22 -3.94 -4.90; Mo -1.26 3.92 -4.91; Ti -0.16 0.31 6.42; Si -3.48 -2.61 -4.88; Ti -4.60 1.73 4.32; Si -3.52 2.59 -4.90; Ti -1.40 4.72 4.34; Ti 1.61 4.71 4.31; N 1.27 -1.16 6.50; N -1.76 -1.16 6.48; N -4.39 4.70 2.25; N 1.44 1.78 6.48; N -1.58 1.80 6.45; Ti -0.36 -2.66 6.46; N -0.53 -5.59 4.30; Si -4.65 4.59 -2.71; Mo 3.27 -3.92 -4.90; Mo 3.27 3.91 -4.94; Ti 2.90 0.34 6.50; Ti 0.01 3.27 6.41; Ti -3.19 0.32 6.45; Si -0.09 -0.71 -7.17; Ti 4.06 -4.14 4.35; Si 1.01 5.22 -4.93; Si 1.01 -5.24 -4.91; Mo -0.11 1.91 -7.17; N 2.48 -5.60 4.29; Si 2.13 0.59 -7.17; Ti 2.67 -2.64 6.53; Si -2.38 0.59 -7.16; N 1.07 -4.10 6.49; Mo 2.16 -2.03 -7.18; Ti -3.35 -2.65 6.49; Ti -4.43 4.71 4.33; Mo 4.40 -5.83 -2.70; Mo -2.35 -2.03 -7.17; Ti -3.04 3.25 6.44; Ti 3.04 3.24 6.46; N 4.27 -1.18 6.53; Si -0.10 -3.32 -7.17; N -1.95 -4.11 6.52; Si -3.50 5.22 -4.93; Si -3.50 -5.24 -4.93; N -1.42 4.73 6.45; N -4.59 1.79 6.48; Si 2.16 3.22 -7.17; Ti 5.40 -5.75 2.16; N 1.60 4.73 6.48; Si -2.35 3.22 -7.16; Si 4.42 -0.70 -7.16; Si -0.13 4.51 -7.18; N -0.17 0.36 8.50; Ti -0.53 -5.55 6.50; Ti 1.21 -1.10 8.55; N 4.08 -4.09 6.53; Mo -4.63 1.90 -7.15; Si 2.17 -4.62 -7.17; Ti -1.70 -1.05 8.60; Si -2.33 -4.61 -7.17; Ti 1.41 1.80 8.55; N -0.29 -2.57 8.47; Ti 2.48 -5.53 6.47; Ti -1.57 1.83 8.55; N 5.48 -5.59 4.32; N 2.87 0.35 8.51; Si 4.41 -3.33 -7.16; N -3.18 0.35 8.47; N 0.01 3.26 8.50; N -4.42 4.74 6.50; N 2.64 -2.55 8.70; Mo 1.03 -0.13 -9.42; Mo 2.13 5.84 -7.18; Mo -2.38 5.84 -7.19; N 3.02 3.28 8.47; Si -1.22 1.21 -9.42; N -3.04 3.28 8.51; N -3.28 -2.56 8.69; Si -1.24 -1.39 -9.47; Si -4.63 4.51 -7.18; Ti 4.30 -1.17 8.62; Ti -1.80 -3.96 8.76; Si 1.03 2.51 -9.43; Ti -1.37 4.73 8.55; Ti 1.06 -4.06 8.95; Ti 1.53 4.68 8.60; Si 1.06 -2.70 -9.48; Si 3.27 1.21 -9.38; Mo -3.48 -0.13 -9.39; Ti -4.60 1.81 8.82; Si 3.27 -1.42 -9.46; Ti 5.48 -5.56 6.48; Mo -1.23 3.85 -9.42; Si -3.47 2.51 -9.38; Mo -1.20 -4.00 -9.45; N -0.51 -5.58 8.70; Si -3.46 -2.69 -9.42; N 2.42 -5.56 8.47; Ti 3.92 -4.17 8.76; Mo 3.29 3.85 -9.39; Mo 3.29 -4.03 -9.45; Si 1.04 5.12 -9.47; Ti -4.47 4.80 8.62; Si 1.04 -5.32 -9.48; Si -0.07 -0.76 11.12; Si -3.46 5.14 -9.47; Si -3.47 -5.34 -9.42; Si 2.15 0.52 11.17; Si -2.36 0.54 11.18; Mo -0.08 1.81 11.33; Mo 2.22 -2.15 11.09; Mo -2.41 -2.10 11.17; Si -0.15 -3.32 11.16; N 5.41 -5.56 8.69; Si 2.19 3.09 11.18; Si -2.31 3.11 11.17; Si -0.10 4.39 11.12; Si 4.41 -0.68 11.23; Si 2.28 -4.81 11.16; Mo -4.60 1.81 11.43; Si -2.33 -4.69 11.30; Si 4.46 -3.44 11.30; Mo -2.39 5.78 11.09; Mo 2.25 5.73 11.17; Si -4.58 4.30 11.23"}, "run_times": ["relaxations with the learned potential PET-MAD, which propose the guest's sites, 3 runs (81 to 204 atoms): 66 to 527 s each on 16 vCPUs (AMD EPYC, Intel Xeon).", "r²SCAN relaxation, 13 runs (81 to 204 atoms): 67 to 1,350 s each on 8 vCPUs (AMD EPYC, Intel Xeon).", "r²SCAN single point, with a search for lower electronic states, in the DFT code, 4 runs (81 atoms): 222 to 360 s each on 8 vCPUs (AMD EPYC).", "PBEsol stresses of the perfect crystal, for its lattice, in the DFT code (3 atoms): 20 s on 16 vCPUs (AMD EPYC).", "PBEsol single point, with a search for lower electronic states, in the DFT code, 4 runs (81 atoms): 78 to 196 s each on 8 vCPUs (AMD EPYC).", "RPBE stresses of the perfect crystal, for its lattice, in the DFT code (3 atoms): 19 s on 16 vCPUs (AMD EPYC).", "RPBE single point, with a search for lower electronic states, in the DFT code, 4 runs (81 atoms): 99 to 208 s each on 8 vCPUs (AMD EPYC).", "r²SCAN single point, with a search for lower electronic states, in the DFT code, 4 runs (204 atoms): 1,449 to 4,260 s each on 16 vCPUs (AMD EPYC, Intel Xeon).", "PBEsol single point, with a search for lower electronic states, in the DFT code (204 atoms): 704 s on 16 vCPUs (AMD EPYC).", "PBEsol single point, with a search for lower electronic states, in the DFT code, 2 runs (204 atoms): 29 to 38 s each on one H200.", "RPBE single point, with a search for lower electronic states, in the DFT code (204 atoms): 846 s on 16 vCPUs (Intel Xeon).", "RPBE single point, with a search for lower electronic states, in the DFT code, 2 runs (204 atoms): 25 to 37 s each on one H200.", "r²SCAN relaxation (204 atoms): 15 s on one H200.", "r²SCAN relaxation, 7 runs (204 to 432 atoms): 16 to 27 s each on one H100.", "r²SCAN single point, with a search for lower electronic states, in the DFT code (204 atoms): 80 s on one H200.", "r²SCAN single point, with a search for lower electronic states, in the DFT code, 5 runs (204 to 432 atoms): 69 to 118 s each on one H100.", "PBEsol single point, with a search for lower electronic states, in the DFT code, 5 runs (204 to 432 atoms): 24 to 48 s each on one H100.", "RPBE single point, with a search for lower electronic states, in the DFT code, 5 runs (204 to 432 atoms): 24 to 46 s each on one H100.", "rev-vdW-DF2 stresses of the perfect crystal, for its lattice, in the DFT code (3 atoms): 36 s on 16 vCPUs (Intel Xeon).", "rev-vdW-DF2 single point, with a search for lower electronic states, in the DFT code, 2 runs (81 atoms): 110 to 112 s each on 8 vCPUs (AMD EPYC).", "rev-vdW-DF2 single point, with a search for lower electronic states, in the DFT code, 2 runs (432 atoms): 26 to 34 s each on one H100."]}